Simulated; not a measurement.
{"formula": "Ca3Al3SbSi2O14", "space_group": "P321", "property": "dielectric response", "method": {"name": "r²SCAN perturbation theory, at 0 K", "program": "dft", "known_error": "In our tests against measurements, in r²SCAN, electronic permittivities of main-group and closed-shell compounds were typically 4% too high (65 crystals), and static ones under 20 were 4% off (85, mostly measured at room temperature)."}, "notes": ["The indices and the reflectance, at normal incidence, hold well below the gap and above the vibrations, and the polarisability is by Clausius and Mossotti's relation. A single permittivity is a mean over directions, and the single index and the reflectance follow from the mean electronic permittivity. The principal indices are listed lowest first, and the birefringence is their spread.", "Tensors have x along a and y in the plane of a and b, and a Born tensor is that of the atom at its site's listed position, with a row for each direction of the field. An element's sites are numbered in the structure's order.", "The listed frequencies are harmonic, at Γ and transverse, with each degenerate set given once. Stability away from Γ wasn't calculated.", "The static permittivity is for a cell that keeps its shape, so it leaves out any part from a piezoelectric strain.", "The values leave out spin–orbit coupling.", "The remaining notes are on the crystal's structure and ground state.", "The gap in r²SCAN is typically 20 to 30% too narrow, by our tests."], "values": {"static_permittivity": 14.1, "electronic_permittivity": 2.96, "ionic_permittivity": 11.1, "refractive_index": 1.72, "principal_refractive_indices": [1.717, 1.717, 1.728], "birefringence": 0.01, "reflectance_below_the_gap": 0.07, "electronic_polarisability_Å3_per_formula_unit": 25.9, "static_permittivity_tensor": [[13.4, 0, 0], [0, 13.4, 0], [0, 0, 15.4]], "electronic_permittivity_tensor": [[2.95, 0, 0], [0, 2.95, 0], [0, 0, 2.98]], "born_charges_e": [{"site": "Ca", "mean": 2.45, "tensor": [[2.63, 0, 0], [0, 2.4, -0.07], [0, -0.01, 2.33]]}, {"site": "Al", "mean": 2.81, "tensor": [[3.01, 0, 0], [0, 2.52, 0.26], [0, -0.15, 2.89]]}, {"site": "Sb", "mean": 4.24, "tensor": [[4.01, 0, 0], [0, 4.01, 0], [0, 0, 4.7]]}, {"site": "Si", "mean": 3.0, "tensor": [[2.98, -0.02, 0], [0.02, 2.98, 0], [0, 0, 3.03]]}, {"site": "O1", "mean": -1.79, "tensor": [[-1.62, 0.02, 0], [-0.02, -1.62, 0], [0, 0, -2.14]]}, {"site": "O2", "mean": -1.88, "tensor": [[-1.63, 0.03, 0.24], [0.01, -1.97, 0.32], [0.27, 0.27, -2.04]]}, {"site": "O3", "mean": -1.85, "tensor": [[-2.39, 0.2, -0.1], [0.19, -1.52, -0.11], [-0.1, -0.1, -1.65]]}], "infrared_active_frequencies_cm-1": [59, 106, 127, 147, 161, 176, 181, 186, 227, 229, 232, 309, 314, 329, 341, 347, 367, 389, 405, 462, 472, 515, 585, 594, 637, 667, 684, 722, 758, 805, 912, 926, 960, 999], "permittivity_that_each_adds": [2.4, 3.72, 0.58, 0.0, 0.49, 0.07, 0.24, 0.0, 0.02, 0.7, 0.62, 0.0, 0.44, 0.21, 0.01, 0.03, 0.02, 0.09, 0.06, 0.08, 0.36, 0.01, 0.12, 0.01, 0.0, 0.07, 0.02, 0.23, 0.2, 0.01, 0.15, 0.03, 0.05, 0.06], "other_optical_frequencies_cm-1": [184, 230, 252, 282, 469, 579, 645, 797, 924, 1001], "highest_polar_longitudinal_frequency_cm-1": 1053}, "structure": {"cell": {"a": 8.019, "c": 4.92}, "sites": [["Ca", "3e", 0.4254, 0, 0], ["Al", "3f", 0.7441, 0, 0.5], ["Sb", "1a", 0, 0, 0], ["Si", "2d", "1/3", "2/3", 0.4586], ["O", "2d", "1/3", "2/3", 0.7836], ["O", "6g", 0.0928, 0.227, 0.7608], ["O", "6g", 0.1562, 0.6849, 0.323]], "relaxed_in": "r²SCAN", "starting_structure": "a calculated one from the Materials Cloud three-dimensional crystals database, as copied in the data set Massive Atomic Diversity"}, "ground_state": {"method": "r²SCAN", "program": "dft", "energy_above_hull_meV_per_atom": 3, "magnetic_order": "none"}, "notes_on_the_results": {"notes": ["Of the 11.1 that the ions add to the mean permittivity, 3.72 comes from the vibration at 106 cm⁻¹ (kinetic energy 79% Ca and 15% O) and 2.40 from that at 59 cm⁻¹ (79% O and 16% Ca). The polar vibrations' mean frequency, weighted by what each adds and taken over inverse squares, is 100 cm⁻¹.", "The lowest optical vibration's kinetic energy is 79% O and 16% Ca, and the highest one's 62% O and 37% Si."]}, "run_times": {"this_property": ["r²SCAN DFPT Γ-point phonons, permittivity and Born charges with their ground state (23 atoms, 36 k-points, 36-point k-mesh for the density and further k-points of its own for the field's response): 50 s on 16 vCPUs (AMD EPYC)."]}}